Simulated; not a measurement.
{"formula": "Bi3Mg2Sb3O14", "space_group": "R-3m", "property": "point defect", "of": {"defect": "O vacancy", "site": ["O", "6c", 0, 0, 0.1113]}, "method": {"name": "r²SCAN supercell at one k-point, searched from several starting structures in PBEsol, corrected for its size, and set against HSE06's band edges", "program": "VASP 6.6.1, with our DFT code for the band edges and the permittivity, and pydefect 0.10.1 for the correction", "known_error": "Seven anion vacancies' levels were 0.6 eV from measured ones on average; formation energies were 0.5 eV off for Schottky and Frenkel pairs, nearly all in halides, and a like calculation of neutral oxygen vacancies was 0.8 eV off."}, "notes": ["The band edges are HSE06's, by our DFT code, 4.0 eV apart. Aligned by the mean electrostatic potential, HSE06's valence-band top lies 0.57 eV below r²SCAN's, and its conduction-band bottom 0.21 eV above r²SCAN's, whose gap is 3.26 eV with the supercell's settings. These values leave out spin–orbit coupling, which narrows the ground state's gap by 0.49 eV. Unless it is said below, a deep level stays put while those edges move, so its depth changes by that edge's shift.", "The remaining notes are on the crystal's structure and ground state.", "With spin–orbit coupling a gap in r²SCAN is usually too narrow, so it needn't be nearer the real one than the gap without."], "caution": "Some of these results are doubtful; see the notes after them.", "structure": {"cell": {"a": 7.404, "c": 17.713}, "sites": [["Bi", "9d", 0.5, 0, 0.5], ["Mg", "3a", 0, 0, 0], ["Mg", "3b", 0, 0, 0.5], ["Sb", "9e", 0.5, 0, 0], ["O", "6c", 0, 0, 0.1113], ["O", "18h", 0.1345, 0.8655, 0.6866], ["O", "18h", 0.1426, 0.8574, 0.4419]], "relaxed_in": "r²SCAN", "starting_structure": "a guess, made by putting other elements into another crystal's structure, and relaxing or resizing it with learned potentials"}, "values": {"stable_charges": null, "transition_levels": null, "formation_energy_with_fermi_level_at_valence_band_top_eV": null, "formation_energy_with_fermi_level_in_mid_gap_eV": null}, "ground_state": {"method": "r²SCAN", "program": "our DFT code", "energy_above_hull_meV_per_atom": 7, "magnetic_order": "none"}, "notes_on_the_results": {"notes": ["By its imaginary polar vibration the perfect crystal would distort at 0 K, and these numbers are for the undistorted form.", "Charges from +2 to 0 were calculated, in a supercell of 88 atoms whose images lie 10.4 Å apart. There, at one mean-value k-point, away from Γ, VASP relaxed nine defect structures with PBEsol, and then, with r²SCAN, the best at each charge that the defect held. A relaxation stops, often at its first step in the second functional, once it is predicted to gain under 4 meV more in the first or 8 meV in the second, and that gain is counted. One that runs out of steps may have up to 50 meV left. The size correction (after Kumagai and Oba) uses a static permittivity taken as 41 to 199 by axis. In our DFT code's perturbation theory with r²SCAN a polar vibration is imaginary, at 136i cm⁻¹, so the crystal has no static permittivity of its own, and that vibration is taken as real and very soft. Of three sites it is on the one that is lowest at a charge of +2, by 0.90 and 1.52 eV in PBEsol. Its other charges were started only there, and on another site its levels may differ.", "The defect's levels aren't settled, since the perfect crystal itself gains by the distortion that the defect sets off.", "What follows is what came out all the same, and none of it is settled. Started from the distortion around one of the defect's states, the perfect supercell falls by 0.39 eV in PBEsol, and each state's energy may hold a gain of that kind. As the Fermi level rises through the gap, the defect's charge goes from +2 to 0. (+2/0) lies 2.89 eV above the valence-band top and 1.15 eV below the conduction-band bottom. It takes more than one electron at once, but there the charge +1 lies 0.01 eV higher, so near that a negative U isn't shown.", "At a charge of +2, its nearest Mg (at first 1.97 Å away) moves about 0.45 Å outwards, and its 3 nearest Bi (at first 2.35 Å away) move about 0.1 Å outwards. At a charge of 0, its nearest Mg (at first 1.97 Å away) moves about 0.2 Å outwards, and its 3 nearest Bi (at first 2.35 Å away) move by up to 0.1 Å outwards and 0.2 Å inwards.", "Formation energy, not settled: −0.16 eV with the Fermi level in mid-gap (−4.20 eV at the valence-band top and 1.58 eV at the conduction-band bottom), under the conditions of growth that favour the defect most, with a chemical potential, counted from the element at 0 K, of −2.13 eV for O, in equilibrium with solid BiSbO₄ from the Materials Project, solid Bi₃SbO₇ from the Materials Project, solid Mg₄Sb₂O₉ from Alexandria and solid MgSb₂O₄ from the Materials Project. Under the conditions that favour it least, it costs 1.03 eV more. Where the energy is below zero, the defect would form until it had moved the Fermi level. These energies put the crystal 7 meV per atom above its competing phases of other formulas, which is within the functional's error, so it is taken as level with them, which narrows the chemical potentials' range or fixes them.", "At a charge of 0 the defect can capture a hole from the valence-band top, which frees 2.88 eV. Its luminescence isn't settled, since its levels aren't, so these numbers are only for information. The atoms then move, by 14.6 amu^½ Å in mass-weighted distance, and give 1.19 eV to phonons, so the emission peaks at 1.69 eV. Of that relaxation, 0.35 eV is the correction for the cell's size, mostly for the ions' polarisation beyond it. The motion and its forces are only those within the cell. By the forces that set off that motion, the phonons' mean energy is 33 meV, and so the Huang–Rhys factor is 36. That makes the band 0.47 eV wide at half its height in the cold, and 0.62 eV at 300 K. The two states' parabolas cross 0.60 eV up, which is the classical barrier to capture without light. Any error in HSE06's gap passes into these energies. This capture is at the level (+1/0), 2.88 eV above the valence-band top and 1.16 eV below the conduction-band bottom. That isn't among the levels above, since the state at a charge of +1 misses being stable by 0.01 eV where it comes nearest. In that state, with one unpaired electron and 80% of the atoms' spin on three Bi and three O, its nearest Mg (at first 1.97 Å away) moves about 0.3 Å outwards, and its 3 nearest Bi (at first 2.35 Å away) move about 0.05 Å outwards.", "No run was made at a negative charge, since the search stops where PBEsol shows no level of the defect's own for more electrons, so such a state isn't ruled out.", "The remaining notes are on the crystal's structure and ground state.", "Without spin–orbit coupling, a wide gap in r²SCAN of an oxide of Bi is typically within about 10% of the measured edge of absorption."]}, "run_times": {"this_property": ["Our DFT code, r²SCAN single point (22 atoms, 50 k-points): 10 s on 4 vCPUs (AMD EPYC).", "Our DFT code, HSE06 single point with band energies (22 atoms, 3×3×3 k-mesh, bands at 2 k-points): 44 s on 16 vCPUs (AMD EPYC).", "Our DFT code, r²SCAN single point with band energies (22 atoms, 4×4×4 k-mesh, bands at 4 k-points): 8 s on 4 vCPUs (AMD EPYC).", "Our DFT code, r²SCAN DFPT Γ-point phonons, permittivity and Born charges with their ground state (22 atoms, 50 k-points, further k-points of its own for the field's response): 61 s on 16 vCPUs (AMD EPYC).", "pydefect, finite-size charge corrections, 10 runs: 2 to 3 s each on 4 vCPUs, summing to 24 s.", "Its runs, timed or not, include those on the perfect crystal, and any on an element, but not those behind its hull of competing phases."]}}